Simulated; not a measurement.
{"formula": "CsTi3F9", "space_group": "C2/m", "property": "magnetic ordering temperature, exchange couplings and magnons", "method": {"name": "r²SCAN linear response, with a classical Monte Carlo", "program": "The DFT code and UppASD 6.0.2"}, "notes": ["These values belong to the calculated collinear order, which may well not be the real one, and another order would have others.", "The spins are turned slightly, with all the electrons free to relax, and the energy is mapped on E = −Σ J e·e over pairs of unit vectors, so a positive J favours parallel spins.", "The response leaves out the U with which the crystal was relaxed.", "The Curie–Weiss temperature is much rougher than an ordering temperature, and can have the wrong sign where couplings compete.", "A coupling's neighbours are the number of such pairs that an atom of its first site has, on average.", "An element's sites are numbered as they come in the structure.", "The remaining notes are on the crystal's structure and ground state.", "r²SCAN+U can choose the wrong magnetic order, or give one to a crystal that really has none.", "A U can give moments to a compound with one d electron that really has none, as it does the metal SrVO₃, and VO₂, whose ions really pair.", "With a U, an order of the d orbitals can distort a crystal far more than it really does."], "caution": "Some of these results are doubtful; see the notes after them.", "values": {"curie_temperature_K": 131, "mean_field_temperature_K": 194, "curie_weiss_temperature_K": 193, "model_keeps_the_order": true, "magnon_bandwidth_meV": 127, "spin_wave_stiffness_meV_Å2": 174, "exchange_stiffness_pJ_per_m": 1.4, "mean_spins_with_what_they_induce_μB": {"Ti1": 1.37, "Ti2": 1.31}, "chief_couplings": [{"pair": "Ti1–Ti2", "distance_Å": 3.85, "neighbours": 4, "J_meV": 4.9}, {"pair": "Ti1–Ti2", "distance_Å": 5.5, "neighbours": 4, "J_meV": 0.44}, {"pair": "Ti1–Ti2", "distance_Å": 5.55, "neighbours": 4, "J_meV": 0.42}, {"pair": "Ti2–Ti2", "distance_Å": 3.86, "neighbours": 2, "J_meV": 5.2}, {"pair": "Ti2–Ti2", "distance_Å": 3.96, "neighbours": 2, "J_meV": 12.6}, {"pair": "Ti1–Ti1", "distance_Å": 3.96, "neighbours": 2, "J_meV": 14.5}]}, "structure": {"cell": {"a": 7.711, "b": 13.311, "c": 3.964, "beta": 90.96}, "sites": [["Cs", "2a", 0, 0, 0], ["Ti", "2d", 0, 0.5, 0.5], ["Ti", "4f", 0.25, 0.25, 0.5], ["F", "2b", 0, 0.5, 0], ["F", "4e", 0.25, 0.25, 0], ["F", "4h", 0, 0.2027, 0.5], ["F", "8j", 0.2005, 0.3992, 0.5067]], "relaxed_in": "r²SCAN+U (U = 1.4 eV on Ti)", "starting_structure": "a calculated one from the Alexandria database"}, "ground_state": {"method": "r²SCAN+U", "program": "dft", "energy_above_hull_meV_per_atom": 4, "magnetic_order": "ferromagnetic", "kind_of_order_is_decided_in_this_method": false}, "notes_on_the_results": {"notes": ["An oxide or a halide without a gap is often a false metal, whose couplings can be far from the real crystal's.", "In this calculation it is a metal.", "All of one atom's couplings add up to: Ti1 +52.3, Ti2 +48.8 meV. The model fades them out between 12 and 24 Å, and each sum is of the faded ones, though the chief couplings are given whole.", "In the model this order is stable against every small turn, so no spiral, canting or other order lies lower.", "The magnons are from linear spin-wave theory without anisotropy. Their stiffness is the geometric mean of three principal values that run from 120 to 370 meV Å². The higher magnons would be broadened by the electrons' spin flips.", "The response is on a k-mesh of 539 points, with a smearing of 0.1 eV.", "A metal's distant couplings converge slowly. In our test on 142 metals of up to 16 atoms, by the force theorem, a k-mesh 1.5 times as fine, with the couplings faded out by 36 Å, changed the mean-field temperature by a median 1%. It changed those stiffnesses and magnon speeds that we would give as values by a median 3%, and one in ten by over 14%, and it reversed the order's stability against small turns in 9 of the metals.", "The remaining notes are on the crystal's structure and ground state.", "The crystal's relaxation began in space group P6/mmm with 13 atoms in the primitive cell, and didn't keep that symmetry.", "The magnetic order is undecided, since the lowest states are too close to rank with confidence.", "The ground state's Fermi level lies about 0.6 eV above a gap of about 0.3 eV, with 1 electron between them for every 13 atoms.", "The crystal comes out as a metal with its U, which suits insulators: a U favours moments, and an order of charges or orbitals that would open a gap can be missed."]}, "run_times": {"this_property": ["r²SCAN single point (13 atoms, 72 k-points, spin-polarised, light settings): 58 s on 4 vCPUs (Intel Xeon).", "r²SCAN single point with exchange couplings (13 atoms, 539 k-points, spin-polarised): 12 min on 16 vCPUs (Intel Xeon).", "UppASD, classical Heisenberg Monte Carlo temperature scan with the model's ground state and spin waves (3 spins and 1,278 couplings per cell, supercells of some thousands of spins): 2.5 min on 2 vCPUs (AMD EPYC).", "Together these used 3.4 vCPU-hours."]}}